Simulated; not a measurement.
{"formula": "ZnP2O6", "space_group": "C2/c", "property": "point defect", "of": {"defect": "Li on Zn's site"}, "method": {"name": "HSE06 supercell at one k-point, with the atoms held where r²SCAN left them after a search in PBEsol, and corrected for its size", "program": "VASP 6.6.1, with our DFT code for the band gap and the permittivities, and pydefect 0.10.1 for the correction", "known_error": "Only two deep acceptors' levels were checked, which were 0.06 and 0.13 eV deeper than measured; it binds localised holes less deeply than our study in r²SCAN, by up to 2 eV in the widest gaps."}, "notes": ["Charges from +1 to −1 were calculated, in a supercell of 72 atoms whose images lie 9.8 Å apart. There, at one mean-value k-point, away from Γ, VASP relaxed ten defect structures with PBEsol, and then, with r²SCAN, the best at each charge that the defect held. A relaxation stops, often at its first step in the second functional, once it is predicted to gain under 4 meV more in the first or 8 meV in the second, and that gain is counted. One that runs out of steps may have up to 50 meV left. The size correction (after Kumagai and Oba) uses a static permittivity of 5.6 to 7.5 by axis.", "Only the nearest neighbours are listed, so longer bonds may be left out.", "The remaining notes are on the crystal's structure and ground state.", "The gap in r²SCAN is typically 20 to 30% too narrow, by our tests."], "caution": "Some of these results are doubtful; see the notes after them.", "values": {"host_band_gap_eV": 7.08, "stable_charges": [0, -1], "further_charges_may_be_stable": true, "transition_levels": [{"charges": "0/-1", "above_valence_band_eV": 0.79, "below_conduction_band_eV": 6.29}]}, "structure": {"cell": {"a": 9.752, "b": 8.874, "c": 4.982, "beta": 108.44}, "sites": [["Zn", "4e", 0, 0.117, 0.25], ["P", "8f", 0.2132, 0.4101, 0.241], ["O", "8f", 0.125, 0.0734, 0.6578], ["O", "8f", 0.148, 0.494, 0.4584], ["O", "8f", 0.1495, 0.2571, 0.191]], "relaxed_in": "r²SCAN", "starting_structure": "a measured one from the Crystallography Open Database"}, "ground_state": {"method": "r²SCAN", "program": "our DFT code", "energy_above_hull_meV_per_atom": 0, "magnetic_order": "none"}, "notes_on_the_results": {"notes": ["VASP then ran HSE06 on two of the defect's structures and on the perfect cell, with the atoms held. Those are the states that were stable in r²SCAN or might become so, and the hybrid hasn't tested any other charge. The valence-band top is the perfect cell's highest level, moved by r²SCAN's step from its k-point to the true top, and the gap of 7.1 eV is HSE06's by our DFT code.", "As the Fermi level rises through the gap, the defect's charge goes from 0 to −1. (0/−1) lies 0.79 eV above the valence-band top and 6.29 eV below the conduction-band bottom. No positive state was found to be stable in the gap (but no starting structure put a second hole into the first one's distortion).", "Counting from the valence-band top, the study from r²SCAN's energies, in the same gap, has (0/−1) at 1.70 eV. That study's energy at a charge of 0 isn't plain r²SCAN's, whose self-interaction tends to spread a carrier. The trapped hole's energy is taken from its orbital, as calculated in the same structure without that carrier.", "At a charge of −1, it has 6 O at 1.98 to 2.28 Å, where Zn had 6 O at 2.01 to 2.22 Å. At a charge of 0, with one unpaired electron and 77% of the atoms' spin on one O, it has 6 O at 1.95 to 2.28 Å, where Zn had 6 O at 2.01 to 2.22 Å.", "With self-interaction taken out, the study in r²SCAN traps a hole 1.70 eV from the valence-band top, at a charge of 0. Methods can differ by half an eV or more on such a carrier, even on one structure.", "HSE06 often makes so wide a gap too narrow, by a few tenths of an eV or, in the widest, by over 2 eV, so levels may lie further from one edge or both than is given, and one just inside the true gap may be missed."]}, "run_times": {"this_property": ["Our DFT code, r²SCAN single point (18 atoms, 48 k-points): 9 s on 4 vCPUs (AMD EPYC).", "Our DFT code, HSE06 single point with band energies (18 atoms, 30 k-points, bands at 3 k-points): 57 s on 16 vCPUs (AMD EPYC).", "Our DFT code, r²SCAN single point with band energies (18 atoms, 90 k-points, bands at 4 k-points): 16 s on 4 vCPUs (AMD EPYC).", "Our DFT code, r²SCAN DFPT Γ-point phonons, permittivity and Born charges with their ground state (18 atoms, 48 k-points, further k-points of its own for the field's response): 29 s on 16 vCPUs (AMD EPYC).", "pydefect, finite-size charge corrections, 18 runs: 2 to 3 s each on 4 vCPUs (AMD EPYC), summing to 40 s.", "Its runs, timed or not, include those on the perfect crystal, and the semilocal search for the defect's structures."]}}